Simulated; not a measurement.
{"material": "amorphous Ta₀.₉Sr₀.₁O₂.₃₅ on GaAs", "family": "amorphous insulators on silicon, germanium and other cubic channels", "design": {"channel": "GaAs", "host": "Ta", "guest": "Sr", "share": 0.1, "nitrogen": 0}, "what": "one cell of amorphous Ta₀.₉Sr₀.₁O₂.₃₅", "formula": "Sr3Ta26O68", "method": "Quenched from the melt with the learned potential PET-MAD, which also gave the vibrations, and relaxed with its cell in r²SCAN (our DFT code). The gap with vibrations is from one snapshot, so its difference from the gap at rest is noisy. A gap is at Γ. It passes over one filled level for every 20 anions, and up to as many empty ones that are spread over fewer than ten atoms. The optical permittivity is from r²SCAN in VASP.", "check_against_measurements": {"summary": "This method failed its check, against internal photoemission from one group on 12 channels and photoemission from seven groups on silicon. Between channels, a change in the insulator's conduction edge over the channel's valence edge was 0.68 eV off (root mean square), where 0.5 was allowed and predicting no change gives 0.70. A change of insulator was 0.69 eV off for electrons, against 0.64, and 0.87 for holes, against 0.92. Without silica, both were about twice as far off as predicting no change. Against internal photoemission, the conduction edges of insulators other than silica lay 0.5 eV too low on silicon, on average, and 0.5 eV too high on germanium. Barriers for holes were 0.7 eV too high on average, and Al₂O₃'s and HfO₂'s on silicon 0.9 to 2.3 eV too high. Nine of the alloy channels weren't compared, SiGe among them. The channel's gap, which the barrier for electrons subtracts, is unchecked, as are the density, the permittivity and the bonds.", "properties": {}}, "caveats": ["By our own rule, a cell is partly crystallised if its cations' strongest Bragg peak is over half a perfect crystal's. Glassy ones have 0.15 to 0.4 of it, and some lie between.", "The hybrid's gaps of these glasses can miss those of real films by about 2 eV either way. Silica's is 9.9 eV against a measured 8.9 (Afanas'ev and Stesmans, 2000)."], "quench_ps": 14.1, "partly_crystallised": false, "density_g_cm3": 6.771, "optical_permittivity_zz": 3.742, "gap_ev": {"r2scan": 4.109, "hse06": 5.171, "dielectric_dependent_pbe0": 6.024, "dielectric_dependent_pbe0_with_vibrations": 5.822}, "cations": {"Sr": {"anions_around": 6.667, "median_bond_angstrom": 2.623}, "Ta": {"anions_around": 5.654, "median_bond_angstrom": 1.965}}, "largest_force_left_ev_angstrom": 0.041, "structure_from_learned_potential": {"lattice_angstrom": [[11.496, 0.0, 0.0], [0.0, 11.496, 0.0], [0.0, 0.0, 11.496]], "sites_fractional": [["O", 0.8329, 0.1333, 0.5991], ["Ta", 0.561, 0.7428, 0.926], ["O", 0.0695, 0.1641, 0.6272], ["O", 0.5811, 0.1053, 0.0163], ["Ta", 0.7867, 0.4563, 0.5568], ["O", 0.2623, 0.2794, 0.56], ["O", 0.899, 0.9099, 0.5926], ["Ta", 0.9345, 0.252, 0.6825], ["O", 0.4766, 0.2679, 0.4251], ["O", 0.2308, 0.8854, 0.2222], ["Ta", 0.2875, 0.8166, 0.0735], ["O", 0.4191, 0.5326, 0.5764], ["O", 0.7225, 0.3149, 0.0155], ["O", 0.2326, 0.4259, 0.0365], ["O", 0.3938, 0.4794, 0.8392], ["Ta", 0.8134, 0.6063, 0.2637], ["Ta", 0.5761, 0.8299, 0.669], ["Ta", 0.5891, 0.255, 0.0892], ["O", 0.2636, 0.1219, 0.2131], ["Ta", 0.06, 0.5455, 0.6856], ["O", 0.0323, 0.38, 0.7202], ["O", 0.0216, 0.3221, 0.2755], ["O", 0.7757, 0.5114, 0.1421], ["Sr", 0.9832, 0.7049, 0.9721], ["O", 0.6304, 0.7329, 0.5511], ["O", 0.9531, 0.7818, 0.388], ["O", 0.1858, 0.6567, 0.3562], ["O", 0.4262, 0.8796, 0.7295], ["O", 0.6302, 0.453, 0.8405], ["O", 0.211, 0.9153, 0.977], ["O", 0.0927, 0.1236, 0.3847], ["O", 0.7997, 0.2322, 0.3085], ["Ta", 0.7319, 0.4799, 0.9747], ["O", 0.0466, 0.7077, 0.614], ["O", 0.7417, 0.9876, 0.1744], ["O", 0.6569, 0.8229, 0.8172], ["O", 0.0924, 0.606, 0.8252], ["O", 0.1675, 0.7086, 0.113], ["O", 0.3197, 0.0205, 0.4482], ["O", 0.3159, 0.46, 0.3938], ["Ta", 0.2585, 0.0724, 0.0585], ["Ta", 0.7774, 0.004, 0.5136], ["Sr", 0.1598, 0.4696, 0.2321], ["O", 0.7328, 0.8756, 0.3997], ["O", 0.9845, 0.6292, 0.2246], ["O", 0.9309, 0.3195, 0.5074], ["O", 0.6062, 0.3461, 0.2284], ["O", 0.6545, 0.5219, 0.6198], ["Ta", 0.3338, 0.9208, 0.5958], ["Ta", 0.9513, 0.2253, 0.3737], ["O", 0.926, 0.1634, 0.8277], ["O", 0.6604, 0.6577, 0.3219], ["O", 0.1619, 0.9296, 0.6121], ["O", 0.1591, 0.0708, 0.815], ["O", 0.8866, 0.0361, 0.3785], ["O", 0.5365, 0.8841, 0.2704], ["O", 0.1888, 0.5348, 0.5816], ["Ta", 0.5755, 0.9845, 0.1417], ["Ta", 0.0353, 0.8442, 0.5406], ["O", 0.8653, 0.5277, 0.9163], ["O", 0.6535, 0.1013, 0.4504], ["O", 0.9683, 0.9073, 0.9008], ["Sr", 0.6274, 0.1961, 0.6583], ["O", 0.5172, 0.6691, 0.7664], ["O", 0.5961, 0.8611, 0.0322], ["O", 0.4741, 0.3443, 0.0209], ["O", 0.6839, 0.3357, 0.4853], ["Ta", 0.8446, 0.902, 0.2685], ["O", 0.4813, 0.8825, 0.518], ["O", 0.664, 0.9669, 0.6377], ["O", 0.6412, 0.6237, 0.9932], ["O", 0.3252, 0.188, 0.9782], ["O", 0.827, 0.5188, 0.4036], ["O", 0.7932, 0.3397, 0.6894], ["Ta", 0.2079, 0.0225, 0.3387], ["O", 0.3453, 0.0804, 0.666], ["Ta", 0.299, 0.618, 0.4795], ["O", 0.2931, 0.757, 0.5641], ["Ta", 0.5209, 0.503, 0.7264], ["O", 0.9963, 0.8885, 0.1928], ["O", 0.4828, 0.3468, 0.6588], ["O", 0.8994, 0.5454, 0.6354], ["O", 0.0912, 0.0978, 0.0461], ["Ta", 0.5683, 0.7716, 0.3941], ["Ta", 0.2191, 0.1797, 0.6917], ["Ta", 0.0251, 0.0522, 0.9003], ["Ta", 0.3289, 0.362, 0.9335], ["O", 0.393, 0.9647, 0.0913], ["Ta", 0.085, 0.7642, 0.2703], ["O", 0.2461, 0.296, 0.8019], ["O", 0.4026, 0.7349, 0.9898], ["O", 0.5635, 0.1371, 0.2262], ["O", 0.4304, 0.6854, 0.3885], ["Ta", 0.3879, 0.3669, 0.5129], ["O", 0.8035, 0.7607, 0.1934], ["Ta", 0.6384, 0.2432, 0.3577], ["O", 0.1309, 0.8818, 0.3985]]}, "structure_after_r2scan": {"lattice_angstrom": [[11.412, -0.288, -0.212], [-0.288, 11.511, -0.171], [-0.212, -0.171, 11.319]], "sites_fractional": [["O", 0.8331, 0.1507, 0.6028], ["Ta", 0.5521, 0.7259, 0.926], ["O", 0.0553, 0.1906, 0.5949], ["O", 0.5864, 0.0935, 0.0121], ["Ta", 0.7888, 0.465, 0.5631], ["O", 0.2675, 0.2495, 0.5388], ["O", 0.9095, 0.9274, 0.6001], ["Ta", 0.9444, 0.2816, 0.6932], ["O", 0.4773, 0.2809, 0.3984], ["O", 0.2319, 0.8801, 0.2144], ["Ta", 0.2789, 0.8053, 0.0624], ["O", 0.412, 0.5247, 0.5707], ["O", 0.7227, 0.308, 0.0057], ["O", 0.2281, 0.3961, 0.0242], ["O", 0.3887, 0.4615, 0.8324], ["Ta", 0.8039, 0.608, 0.2661], ["Ta", 0.5906, 0.8294, 0.6787], ["Ta", 0.5923, 0.2454, 0.0859], ["O", 0.2792, 0.1161, 0.2051], ["Ta", 0.0609, 0.5766, 0.7018], ["O", 0.0436, 0.4105, 0.741], ["O", 0.0353, 0.3179, 0.3109], ["O", 0.7658, 0.5072, 0.1425], ["Sr", 0.9541, 0.7318, 0.9775], ["O", 0.6351, 0.7334, 0.5544], ["O", 0.9528, 0.7887, 0.3919], ["O", 0.1798, 0.6533, 0.355], ["O", 0.4428, 0.8812, 0.7316], ["O", 0.6213, 0.4361, 0.833], ["O", 0.1997, 0.9023, 0.9668], ["O", 0.1087, 0.1171, 0.378], ["O", 0.8131, 0.2262, 0.3388], ["Ta", 0.7246, 0.4734, 0.9707], ["O", 0.0562, 0.7367, 0.6241], ["O", 0.7441, 0.9869, 0.1807], ["O", 0.6681, 0.8009, 0.8255], ["O", 0.0898, 0.6462, 0.8436], ["O", 0.1564, 0.6994, 0.1117], ["O", 0.344, 0.0225, 0.4412], ["O", 0.2924, 0.4573, 0.392], ["Ta", 0.2621, 0.0594, 0.0492], ["Ta", 0.7788, 0.0133, 0.5233], ["Sr", 0.1467, 0.4672, 0.2153], ["O", 0.7351, 0.8777, 0.4042], ["O", 0.9735, 0.6304, 0.2262], ["O", 0.9276, 0.3473, 0.5242], ["O", 0.6342, 0.3346, 0.227], ["O", 0.6528, 0.5225, 0.6236], ["Ta", 0.3544, 0.9258, 0.5898], ["Ta", 0.9688, 0.2226, 0.4116], ["O", 0.9276, 0.1883, 0.8333], ["O", 0.6503, 0.6541, 0.3186], ["O", 0.1756, 0.9705, 0.5951], ["O", 0.1281, 0.0582, 0.7916], ["O", 0.898, 0.0355, 0.3929], ["O", 0.5362, 0.8776, 0.2687], ["O", 0.1865, 0.5564, 0.5965], ["Ta", 0.5758, 0.9767, 0.1403], ["Ta", 0.039, 0.863, 0.5388], ["O", 0.856, 0.537, 0.9192], ["O", 0.6479, 0.0963, 0.4571], ["O", 0.9313, 0.9253, 0.9025], ["Sr", 0.6333, 0.2062, 0.6795], ["O", 0.5058, 0.661, 0.7631], ["O", 0.5946, 0.8507, 0.0311], ["O", 0.4749, 0.332, 0.0197], ["O", 0.6845, 0.3321, 0.4979], ["Ta", 0.8475, 0.9031, 0.2745], ["O", 0.4964, 0.8868, 0.5176], ["O", 0.6806, 0.969, 0.6554], ["O", 0.6238, 0.6069, 0.9957], ["O", 0.333, 0.1649, 0.9591], ["O", 0.82, 0.528, 0.41], ["O", 0.8022, 0.3567, 0.7045], ["Ta", 0.2225, 0.0217, 0.3336], ["O", 0.3608, 0.0812, 0.6731], ["Ta", 0.2917, 0.6166, 0.4807], ["O", 0.2904, 0.7699, 0.5585], ["Ta", 0.5134, 0.495, 0.7178], ["O", 0.9941, 0.8833, 0.191], ["O", 0.4787, 0.3393, 0.6427], ["O", 0.8998, 0.5676, 0.6485], ["O", 0.0982, 0.0968, 0.0387], ["Ta", 0.5694, 0.7706, 0.3947], ["Ta", 0.2113, 0.148, 0.6665], ["Ta", 0.0097, 0.0626, 0.8955], ["Ta", 0.3265, 0.3397, 0.9218], ["O", 0.3932, 0.9502, 0.082], ["Ta", 0.0859, 0.7632, 0.268], ["O", 0.2392, 0.2657, 0.7839], ["O", 0.3923, 0.721, 0.9843], ["O", 0.563, 0.1301, 0.2249], ["O", 0.4265, 0.6838, 0.3949], ["Ta", 0.3812, 0.3577, 0.4953], ["O", 0.796, 0.7603, 0.1955], ["Ta", 0.6475, 0.2367, 0.363], ["O", 0.1413, 0.8811, 0.3955]]}, "run_times": ["r²SCAN and HSE06 on the channel's crystal in our DFT code (8 atoms): 46 s on 16 vCPUs (Intel Xeon).", "melt, quench and vibrations of the glass with PET-MAD, 6 runs (97 atoms): 2,061 to 2,220 s each on 4 vCPUs (AMD EPYC).", "r²SCAN relaxation of the glass in our DFT code, 6 runs (97 atoms): 237 to 556 s each on 16 vCPUs (AMD EPYC, Intel Xeon).", "levels of the glass in our DFT code, once with HSE06 and twice with dielectric-dependent PBE0, 6 runs (97 atoms): 220 to 418 s each on 16 vCPUs (AMD EPYC, Intel Xeon).", "melt and quench of the insulator on the channel with PET-MAD, 10 runs (227 atoms): 499 to 1,467 s each on 16 vCPUs (AMD EPYC, Intel Xeon).", "r²SCAN relaxation of the stack in our DFT code, 10 runs (227 atoms): 198 to 867 s each on 16 vCPUs (Intel Xeon)."]}